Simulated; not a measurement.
{"formula": "RbNaSe3", "space_group": "Cmc2_1", "property": "Bader charges", "method": {"name": "r²SCAN+rVV10, with Bader's analysis of the density", "program": "our DFT code", "known_error": "In our tests on over 100 crystals, our DFT code's and VASP's mean charges of an element differed by 0.01 e in the median, and by about 0.3 e at most, in perchlorates, where our DFT code's match a calculation with all the electrons."}, "notes": ["Sites are numbered by element in the order of the structure's list, and are given only where an element's atoms differ by 0.05 e or more.", "A Bader charge is not an oxidation state: in a salt it's usually smaller, and in an alloy it also counts how the atoms share the space.", "Our own script averages the atoms' charges, and gives any maximum of the density on a bond between two like atoms of a non-metal or metalloid to those atoms.", "The remaining notes are on the crystal's structure and ground state.", "The gap in r²SCAN+rVV10 is typically 20 to 30% too narrow, by our tests."], "structure": {"cell": {"a": 7.569, "b": 9.775, "c": 7.908}, "sites": [["Rb", "4a", 0, 0.0094, 0], ["Na", "4a", 0, 0.3661, 0.0467], ["Se", "4a", 0, 0.332, 0.5853], ["Se", "8b", 0.2427, 0.2779, 0.7658]], "relaxed_in": "r²SCAN+rVV10", "starting_structure": "a calculated one, made by putting other elements into a structure from the Materials Project or the Crystallography Open Database and relaxing it with the learned potential PET-OMat"}, "values": {"mean_charges_e": {"Rb": 0.8, "Na": 0.85, "Se": -0.55}, "charges_of_unlike_sites_e": {"Se1": -0.24, "Se2": -0.7}, "mean_basin_volumes_Å3": {"Rb": 28.1, "Na": 10.4, "Se": 35.9}}, "ground_state": {"method": "r²SCAN+rVV10", "program": "our DFT code", "energy_above_hull_meV_per_atom": 24, "magnetic_order": "none"}, "run_times": {"this_property": ["Our DFT code, r²SCAN+rVV10 single point with Bader charges (10 atoms, 128 k-points): 23 s on 4 vCPUs (AMD EPYC)."]}}